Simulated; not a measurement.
{"formula": "Li3Tl2Br5", "space_group": "C2/m", "property": "spin–orbit splittings at the band edges", "method": {"name": "r²SCAN with spin–orbit coupling", "program": "dft", "known_error": "In our tests on 11 semiconductors with no atom heavier than tellurium, r²SCAN's split-off energies were typically 5% under the measured ones (in Carrier and Wei, arXiv:cond-mat/0403409), while its gaps are usually too narrow, and its spin splittings have had only one test against measurement (Sakano et al., arXiv:1205.3005)."}, "notes": ["The bands, and so the gap, were made self-consistent with spin–orbit coupling, with no atom moved.", "The crystal has an inversion, which with time reversal keeps every level twofold, so no band's spins are split.", "Coordinates of k are in the reciprocal axes of the conventional cell.", "The remaining notes are on the crystal's structure and ground state.", "Without spin–orbit coupling, the gap in r²SCAN+rVV10 of a halide of Tl or Pb is typically about 10% too narrow.", "With spin–orbit coupling a gap in r²SCAN+rVV10 is usually too narrow, so it needn't be nearer the real one than the gap without."], "values": {"r²SCAN_gap_without_the_coupling_eV": 3.51, "r²SCAN_gap_with_the_coupling_eV": 3.18, "valence_top_at": "zone-boundary point k = (1, 0, 0)", "conduction_bottom_at": "zone-boundary point k = (0.5, 0.5, 0)", "valence_spin_splitting_meV": 0, "valence_spin_splitting_coefficient_α_eV_Å": 0, "conduction_spin_splitting_meV": 0, "conduction_spin_splitting_coefficient_α_eV_Å": 0}, "structure": {"cell": {"a": 14.491, "b": 4.178, "c": 10.02, "beta": 117.59}, "sites": [["Li", "2a", 0, 0, 0], ["Li", "4i", 0.4365, 0, 0.6912], ["Tl", "4i", 0.1811, 0, 0.7422], ["Br", "2d", 0, 0.5, 0.5], ["Br", "4i", 0.1533, 0, 0.3021], ["Br", "4i", 0.3969, 0, 0.0651]], "relaxed_in": "r²SCAN+rVV10", "starting_structure": "a calculated one, made by putting other elements into a structure from the Materials Project or the Crystallography Open Database and relaxing it with the learned potential PET-OMat"}, "ground_state": {"method": "r²SCAN+rVV10", "program": "dft", "energy_above_hull_meV_per_atom": 18, "magnetic_order": "none"}, "notes_on_the_results": {"notes": ["Without the coupling, neither edge is a threefold level that lies clear of the other bands, so no split-off energy is given."]}, "run_times": {"this_property": ["r²SCAN single point, 2 runs (10 atoms): 12 s (36 k-points) and 15 s (144 k-points) on 4 vCPUs (Intel Xeon).", "r²SCAN single point with band energies (10 atoms, 36 k-points, bands at 86 k-points): 3 s on 16 vCPUs (AMD EPYC).", "r²SCAN single point with band energies (10 atoms, 36 k-points, bands at 27 k-points): 21 s on 4 vCPUs (Intel Xeon).", "r²SCAN+SOC single point with band energies (10 atoms, 36 k-points, with a search for the band edges over many further k-points): 12 s on 16 vCPUs (Intel Xeon).", "Together these used 7.2 vCPU-minutes."]}}